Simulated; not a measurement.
{"formula": "BaRh2P2", "space_group": "I4/mmm", "property": "Raman spectrum", "method": {"name": "harmonic modes at Γ, from force constants by perturbation theory in r²SCAN", "program": "The DFT code, with our own scripts for the modes and their symmetries", "known_error": "In our tests on 8 metals, half of 23 measured Raman lines were met within 2.1%, but three were 13 to 15% off."}, "notes": ["Only a few kinds of bond are examined in naming a mode's motion, so it may also stretch others.", "The lines' areas aren't calculated.", "The k-points can move a metal's low modes far: in our tests a denser mesh raised one by half in one metal, and made a large imaginary one real in another."], "caution": "Some of these results are doubtful; see the notes after them.", "structure": {"cell": {"a": 3.941, "c": 12.772}, "sites": [["Ba", "2a", 0, 0, 0], ["Rh", "4d", 0, 0.5, 0.25], ["P", "4e", 0, 0, 0.3495]], "relaxed_in": "r²SCAN", "starting_structure": "a calculated one from the Materials Project"}, "values": {"lines_allowed_by_symmetry": 4, "strongest_line_cm-1": null, "strongest_line_percent_of_area": null, "strongest_line_efficiency_1e-9_per_cm_per_sr": null, "total_efficiency_1e-9_per_cm_per_sr": null, "lines": [{"frequency_cm-1": 158, "symmetry": "B1g", "kinetic_energy_and_motion": "Rh 100%"}, {"frequency_cm-1": 201, "symmetry": "Eg", "kinetic_energy_and_motion": "Rh 61%, P 39%"}, {"frequency_cm-1": 309, "symmetry": "Eg", "kinetic_energy_and_motion": "P 61%, Rh 39%; stretches Rh–P"}, {"frequency_cm-1": 380, "symmetry": "A1g", "kinetic_energy_and_motion": "P 100%; stretches Rh–P"}], "optical_modes_by_where_symmetry_allows_them": {"Raman": "A1g + B1g + 2Eg", "infrared": "2A2u + 2Eu"}}, "ground_state": {"method": "r²SCAN", "program": "dft", "energy_above_hull_meV_per_atom": 0, "magnetic_order": "none"}, "notes_on_the_results": {"notes": ["In r²SCAN the crystal has no gap, so any laser would be in resonance.", "A separate calculation of its harmonic spectrum, by frozen waves, found no imaginary mode at its own wavevectors."]}, "run_times": {"this_property": ["r²SCAN DFPT Γ-point phonons with their ground state (5 atoms, 972 k-points): 2.1 min on 16 vCPUs (AMD EPYC)."]}}